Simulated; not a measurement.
{"formula": "V2MnNiIr2Al2", "space_group": "P-4m2", "property": "relaxed structure and formation energy", "method": {"name": "r²SCAN", "program": "dft", "known_error": "On magnetic metals in our tests, it missed measured formation enthalpies by 0.08 eV per atom and volumes by 2% on average. Its competing phases and elements may have used any of our builds. Put on one zero, their energies agreed within 0.13 meV per atom in nine of ten, but about one magnetic run in fifty ended in another state."}, "notes": ["A learned potential took the relaxation's first steps, and DFT finished it. No distortion of lower symmetry was looked for, except any that an order of spins or orbitals brings, so the crystal may be unstable against one.", "The values with spin–orbit coupling rest on a further run, with no atom moved and the spins started along c. All the others leave it out.", "The hull is built from a list of measured and predicted phases of these elements, in the same method. Most of those were relaxed by a learned potential and then loosely by DFT, which in a few left the potential's cell as it was.", "In our tests the cohesive energies of 22 transition metals missed by 0.4 eV per atom on average, and a compound carries its elements' errors in proportion.", "The states at the Fermi level are averaged over about 0.1 eV.", "A label such as Ir1 counts that element's sites, in the structure's order.", "Our list of phases has no other structure of this formula, so none was compared.", "r²SCAN can give a metal moments that are too large, or that the real one lacks, and can choose the wrong order."], "structure": {"cell": {"a": 4.115, "c": 6.258}, "sites": [["V", "2g", 0, 0.5, 0.2404], ["Mn", "1a", 0, 0, 0], ["Ni", "1c", 0.5, 0.5, 0.5], ["Ir", "1b", 0.5, 0.5, 0], ["Ir", "1d", 0, 0, 0.5], ["Al", "2g", 0, 0.5, 0.7384]], "relaxed_in": "r²SCAN", "before_relaxation": {"source": "a calculated one from the Open Quantum Materials Database", "space_group": "P-4m2", "cell": {"a": 4.181, "c": 5.962}, "sites": [["V", "2g", 0, 0.5, 0.2391], ["Mn", "1a", 0, 0, 0], ["Ni", "1c", 0.5, 0.5, 0.5], ["Ir", "1b", 0.5, 0.5, 0], ["Ir", "1d", 0, 0, 0.5], ["Al", "2g", 0, 0.5, 0.7428]]}}, "values": {"formation_energy_eV_per_atom": -0.592, "energy_above_hull_meV_per_atom": 91, "cohesive_energy_eV_per_atom": 5.42, "band_gap_eV": 0.0, "states_at_fermi_level_per_eV_per_atom": 0.64, "unenhanced_sommerfeld_coefficient_mJ_per_K2_per_mol_of_atoms": 1.5, "density_g_per_cm3": 10.24, "volume_Å3_per_atom": 13.25, "magnetic_order": "ferrimagnetic", "kind_of_order_is_decided_in_this_method": true, "net_moment_μB_per_formula_unit": 0.17, "formation_energy_with_spin_orbit_eV_per_atom": -0.589, "band_gap_with_spin_orbit_eV": 0.0, "states_at_fermi_level_with_spin_orbit_per_eV_per_atom": 0.63, "dimensions_of_bonding": 3, "is_polar": false, "nearest_neighbours_Å": {"Ir–Al": 2.54, "Ni–Al": 2.54, "V–Ir": 2.55, "V–Mn": 2.55}, "neighbours": {"V": "2 Mn at 2.55 Å, 4 Ir (2 at 2.55 and 2 at 2.62 Å), 2 Ni at 2.62 Å and 4 Al at 2.91 Å", "Mn": "4 V at 2.55 Å, 4 Al at 2.63 Å and 4 Ir at 2.91 Å", "Ni": "4 Al at 2.54 Å, 4 V at 2.62 Å and 4 Ir at 2.91 Å", "Ir1": "4 V at 2.55 Å, 4 Al at 2.63 Å and 4 Mn at 2.91 Å", "Ir2": "4 Al at 2.54 Å, 4 V at 2.62 Å and 4 Ni at 2.91 Å", "Al": "2 Ni at 2.54 Å, 4 Ir (2 at 2.54 and 2 at 2.63 Å), 2 Mn at 2.63 Å and 4 V at 2.91 Å"}, "lowest_mixture_of_other_formulas": [{"formula": "IrAl", "space_group": "Pm-3m", "share_of_atoms": 0.333, "formation_energy_eV_per_atom": -1.037, "structure_is_from": "the Materials Project"}, {"formula": "V3Ir", "space_group": "Pm-3n", "share_of_atoms": 0.306, "formation_energy_eV_per_atom": -0.563, "structure_is_from": "the Materials Project"}, {"formula": "Ni2MnAl", "space_group": "I4/mmm", "share_of_atoms": 0.25, "formation_energy_eV_per_atom": -0.505, "structure_is_by_analogy": true}, {"formula": "Mn2VAl", "space_group": "Fm-3m", "share_of_atoms": 0.083, "formation_energy_eV_per_atom": -0.359, "structure_is_from": "the Materials Project"}, {"formula": "Mn3Ir", "space_group": "Pm-3m", "share_of_atoms": 0.028, "formation_energy_eV_per_atom": -0.363, "structure_is_by_analogy": true}], "energy_above_that_mixture_meV_per_atom": 91}, "notes_on_the_results": {"notes": ["The formation energy is relative to bcc V, antiferromagnetic δ-Mn (lower in r²SCAN than its usual form), ferromagnetic fcc Ni, fcc Ir and fcc Al."]}, "run_times": {"relaxation_and_ground_state": ["The learned potential PET-OMat, first guess at the structure, which DFT may not use (8 atoms): 9 s on 4 vCPUs (AMD EPYC).", "r²SCAN single point, 2 runs (spin-polarised): 92 s (8 atoms, 96 k-points) and 1.8 min (16 atoms, 144 k-points, light settings) on 4 vCPUs (AMD EPYC).", "r²SCAN relaxation, 3 runs (spin-polarised): from 16 s (8 atoms, 384 k-points, 6 steps) to 96 s (16 atoms, 180 k-points, 10 steps) on 16 vCPUs (AMD EPYC), summing to 2.6 min.", "r²SCAN relaxation (8 atoms, 384 k-points, 6 steps): 19 s on 4 vCPUs (AMD EPYC).", "r²SCAN single point, 10 runs: from 9 s (8 atoms, 294 k-points, light settings) to 37 s (8 atoms, 810 k-points, spin-polarised) on 4 vCPUs (AMD EPYC), summing to 3.2 min.", "r²SCAN single point, 7 runs (16 atoms, spin-polarised): from 20 s (147 k-points, light settings) to 43 s (440 k-points) on 16 vCPUs (AMD EPYC), summing to 3.5 min.", "r²SCAN single point with band energies (8 atoms, 810 k-points, bands at 207 k-points, spin-polarised): 15 s on 16 vCPUs (AMD EPYC).", "r²SCAN single point with density of states (8 atoms, 245 k-points, 1,960-point k-mesh for the density of states, spin-polarised): 11 s on 16 vCPUs (AMD EPYC).", "r²SCAN+SOC single point with density of states (8 atoms, 245 k-points, 1,960-point k-mesh for the density of states): 20 s on 16 vCPUs (AMD EPYC).", "Together these used 2.3 vCPU-hours."]}}